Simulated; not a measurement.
{"material": "A free film of polar orthorhombic (Pca2₁) Hf0.5Zr0.5O2 with (011) faces, 8 layers of cations thick, at its crystal's own lattice, with 3 × (O replaced by NH) on each face of the cell", "series": ["A free film of polar orthorhombic (Pca2₁) Hf0.5Zr0.5O2 with (011) faces, 8 layers of cations thick, at its crystal's own lattice, with both faces ended alike. What changes is the ending.", "A free film of a compound in the phase polar orthorhombic (Pca2₁) with (011) faces, 8 layers of cations thick, at its crystal's own lattice, with 3 × (O replaced by NH) on each face of the cell. What changes is the compound.", "A free film of Hf0.5Zr0.5O2 with faces that come from the fluorite cube's {110}, 8 layers of cations thick, at its crystal's own lattice, with 3 × (O replaced by NH) on each face of the cell. What changes is the phase and its face.", "A free film of polar orthorhombic (Pca2₁) Hf0.5Zr0.5O2 with (011) faces, 8 layers of cations thick, at its crystal's own lattice, with n × (O replaced by NH) on each face of the cell. What changes is the number n."], "method": "Plane-wave PAW DFT in VASP 6.6.1, with static nuclei and a 600 eV cutoff, on a neutral periodic film of Hf8Zr8O26N6H6 with 14 Å of vacuum and a dipole correction. It was cut from the crystal's r²SCAN+rVV10 structure (indexed on a cell of 5.248, 5.039 and 5.061 Å at 90.0°, 90.2° and 90.0°), with a face of 5.248 × 7.142 Å at 89.9°. Hf and Zr fill alternate planes, which cross the film. Energies are on a 2×1 k-mesh that is shifted off Γ. Levels are on a 2×2 one with Γ, which can miss a band's edge, and so are HSE06's energies, as differences from r²SCAN+rVV10's. One-shot HSE06 is HSE06's energy and levels on r²SCAN+rVV10's orbitals, without self-consistency. There is no vibrational energy, substrate or electrode. The learned potential PET-MAD, with an electrostatic term of ours, relaxed 2023 arrangements of a face on 2 cuts of the crystal, with the inside held, and then 64 whole films. It also relaxed 4 starts made from the forms that like films take at another thickness or strain, in a smaller cell or in a like compound, or from its own with Hf and Zr exchanged. This film comes from such a start. With steps from PET-MAD, r²SCAN+rVV10 relaxed 11 structures, and this is the lowest that keeps the phase. The others ended +0.08, +0.12, +0.17, +0.18, +0.22, +0.26, +0.34, +0.39, +0.40 and +0.50 eV from it. No larger cell was searched, and no other phase unless this film or a like one fell into it. Every atom was free, with no symmetry. The other functionals' values are single points on that structure and on its crystal's. By our own marks, a film keeps its phase if at most a twentieth of its middle layers' bonds break, as few are new, and as vectors they lie within 0.35 Å of the crystal's on average. A bond that moves by over 1.2 Å counts as broken.", "known_errors": ["We have no measured energy for this sort of ending.", "The crystals' ionisation energies in HSE06, one-shot or self-consistent, against 9 from photoemission on oxides and GaN: 7% off on average (our mark is 10%), and 3 are too large in size; the changes between them are 71% off (mark 50%), and 24 of 27 go the right way. This missed our marks.", "A search with twice the effort, from another seed, found a lower form, by over 0.02 J/m², in 3 of 34 films with an ending or moved ions that keep their phase. The largest gain was 0.09 J/m², or 8% of their mean surface energy.", "The records give the forms so found, but a film with no such start may have missed as much.", "With hydrogen on the faces, the levels depend on which of several nearly tied arrangements is lowest. In 33 of our first 94 watered films with several forms, those within 0.1 eV of each other differed by over 0.5 eV in the vacuum's step, and by up to 1.9 eV, or 30% of an ionisation energy.", "In PBEsol, Quantum ESPRESSO's energies for each area differ from VASP's by 1.1% on average, in 82 of our bare films.", "On average over the 306 of our bare Hf0.5Zr0.5O2 films that had both, one-shot HSE06 differs from self-consistent HSE06 by 0.2% in the energy for each area, +0.05 eV (+0.6%) in the ionisation energy and +0.13 eV (+2.4%) in the gap."], "doubts": ["Some of these results are doubtful; see the notes after them."], "thickness_at_the_crystal's_density_nm": 1.43, "r²SCAN+rVV10_phase": "Of the 81 bonds that its middle has as cut, it has broken 2, and it has made 2 new. As vectors they lie 0.33 Å from the crystal's. The coordination there is 6.5. So it keeps its phase.", "energies": {"about": "The film's energy over that of its crystal and the gases, for the area of its two faces, so it's their mean. The cell takes up 6 NH3 and gives off 6 H2O, as free molecules at 0 K.", "excess_energy_J_per_m2": {"r²SCAN+rVV10": 3.258, "r²SCAN": 3.042, "PBEsol": 2.781, "LDA": 3.041, "one-shot HSE06": 2.809, "HSE06": 2.803, "spread_as_percent_of_the_main_value": 15}, "the_compound's_usual_phase": "monoclinic (P2₁/c)", "the_film's_energy_over_that_phase's_crystal_and_the_gases_meV_per_cation": {"r²SCAN+rVV10": 991.4, "r²SCAN": 944.1, "PBEsol": 868.4, "LDA": 932.5, "one-shot HSE06": 887.7, "HSE06": 886.2}, "its_own_crystal's_part_of_that_meV_per_cation": {"r²SCAN+rVV10": 38.7, "r²SCAN": 54.6, "PBEsol": 55.2, "LDA": 43.3, "one-shot HSE06": 66.1, "HSE06": 66.5}, "coverage": "8.00 × (O replaced by NH) per nm²", "energy_of_the_change_from_the_bare_film_eV": {"for": "each (O replaced by NH)", "r²SCAN+rVV10": 0.954, "r²SCAN": 0.986, "PBEsol": 0.88, "LDA": 0.907, "one-shot HSE06": 0.915, "HSE06": 0.914, "methods_agree_on_the_sign": "yes"}}, "r²SCAN+rVV10_stress": {"about": "The film's stress beyond its crystal's, as the mean of its two faces. It's positive where a face would shrink, and x is along the cell's first axis.", "excess_stress_N_per_m": {"xx": 0.89, "yy": 6.4, "xy": -0.63}}, "r²SCAN+rVV10_polarisation": {"the_crystal's_bound_charge_by_formal_charges": "0.91 e on each face of the cell (39 μC/cm²), positive on the bottom", "cations'_mean_shift_against_the_anions_along_x_y_and_the_normal_A": {"in_the_crystal": [0.016, 0.204, -0.203], "in_the_film's_middle": [0.047, 0.139, -0.041]}, "about_that_shift": "The film's is the crystal's, plus the mean change in each middle cation's offset from the centre of the 8 anions that are its nearest in the unstrained crystal.", "that_shift_in_the_middle_along_the_crystal's_as_percent_of_it": 45}, "levels_eV": {"the_top's_vacuum_over_the_bottom's": {"r²SCAN+rVV10": 0.71, "r²SCAN": 0.71, "PBEsol": 0.63, "LDA": 0.64, "HSE06": 0.78}, "about_the_edges": "Against the vacuum beside each face. The film's own edges are its last filled and first empty levels, wherever in the film they lie. The crystal's edges are those of the bulk, placed by the mean potential at the middle layers' cations, so they leave out surface states and confinement.", "the_film's_own_edges": {"r²SCAN+rVV10": {"top": {"ionisation_energy": 4.61, "electron_affinity": 1.68}, "bottom": {"ionisation_energy": 3.89, "electron_affinity": 0.97}, "gap": 2.92}, "one-shot HSE06": {"top": {"ionisation_energy": 5.22, "electron_affinity": 1.48}, "bottom": {"ionisation_energy": 4.51, "electron_affinity": 0.76}, "gap": 3.75}, "HSE06": {"top": {"ionisation_energy": 5.15, "electron_affinity": 1.64}, "bottom": {"ionisation_energy": 4.37, "electron_affinity": 0.86}, "gap": 3.51}}, "the_crystal's_edges": {"r²SCAN+rVV10": {"top": {"ionisation_energy": 5.69, "electron_affinity": 1.11}, "bottom": {"ionisation_energy": 4.97, "electron_affinity": 0.4}, "gap": 4.58}, "one-shot HSE06": {"top": {"ionisation_energy": 6.44, "electron_affinity": 0.65}, "bottom": {"ionisation_energy": 5.72, "electron_affinity": -0.07}, "gap": 5.79}, "HSE06": {"top": {"ionisation_energy": 6.36, "electron_affinity": 0.65}, "bottom": {"ionisation_energy": 5.58, "electron_affinity": -0.13}, "gap": 5.71}}, "change_in_the_crystal's_ionisation_energy_from_the_bare_film_as_the_faces'_mean": {"r²SCAN+rVV10": -0.92, "one-shot HSE06": -0.92, "HSE06": -0.97, "methods_agree_on_the_sign": "yes"}}, "r²SCAN+rVV10_structure": {"about": "Coordinations are Hoppe's effective ones, with their weighted bond lengths. An anion's charge is Bader's, with its hydrogens'. A face's anions are those down to 1.2 Å under its outer layer of cations.", "space_group_within_0.05_A": "P1", "its_cut_leaves_two_like_faces": false, "the_crystal": {"coordination": 6.8, "bond_A": 2.139, "bader_charge_e": 2.67, "anions": ["4 O on 3 cations at 2.11 Å, -1.33 e", "4 O on 4 cations at 2.18 Å, -1.34 e"]}, "layers_of_cations_from_the_top": {"coordination": [5.5, 6.7, 6.5, 6.5, 6.4, 6.7, 6.5, 5.5], "bond_A": [2.141, 2.188, 2.135, 2.13, 2.123, 2.168, 2.167, 2.149], "bader_charge_e": [2.54, 2.61, 2.65, 2.67, 2.67, 2.65, 2.61, 2.52]}, "spacings_between_them_A": [1.561, 1.881, 1.811, 1.693, 1.919, 1.859, 1.512], "their_changes_from_the_crystal's_percent": [-13.0, 5.8, 0.9, -4.7, 7.0, 4.6, -15.7], "each_face's_anions_and_any_foreign_ones_inside": {"top": ["1 NH on 3 cations at 2.26 Å, -1.21 e", "1 NH2 on 2 cations at 2.36 Å, -0.66 e", "3 O on 3 cations at 2.14 Å, -1.33 e"], "bottom": ["1 NH on 3 cations at 2.26 Å, -1.22 e", "1 NH2 on 2 cations at 2.36 Å, -0.66 e", "2 O on 3 cations at 2.14 Å, -1.34 e"], "inside": ["2 N on 4 cations at 2.16 Å, -1.68 e"]}, "cell_A": [[5.248, 0.0, 0.0], [0.018, 7.142, 0.0], [0.0, 0.0, 30.5]], "fractional_positions": {"H": "0.0779 0.7289 0.7708; 0.3457 0.7358 0.7435; 0.5785 0.2231 0.7362; 0.8489 0.4691 0.2589; 0.0852 0.9981 0.2565; 0.5909 0.4708 0.2292", "N": "0.1520 0.7352 0.7399; 0.7132 0.2225 0.7122; 0.2545 0.5171 0.6525; 0.7494 0.7071 0.3442; 0.2172 0.9971 0.2810; 0.6545 0.4730 0.2609", "O": "0.1917 0.2327 0.7066; 0.7222 0.7254 0.7025; 0.2973 0.9547 0.6618; 0.7959 0.9754 0.6447; 0.7527 0.4611 0.6419; 0.1314 0.2352 0.6002; 0.6078 0.1720 0.5874; 0.2075 0.7671 0.5862; 0.7086 0.7287 0.5844; 0.2989 0.4863 0.5357; 0.8139 0.4339 0.5355; 0.2564 0.0205 0.5267; 0.7642 0.9771 0.5216; 0.1442 0.7439 0.4795; 0.6415 0.6810 0.4718; 0.7262 0.2343 0.4687; 0.2277 0.2666 0.4654; 0.3555 0.9769 0.4251; 0.8274 0.4857 0.4133; 0.8295 0.9792 0.4071; 0.3340 0.4957 0.4023; 0.2361 0.2055 0.3558; 0.2470 0.7691 0.3535; 0.7362 0.2637 0.3467; 0.2233 0.4807 0.2971; 0.6921 0.9936 0.2907", "Hf": "0.9801 0.9828 0.7009; 0.5211 0.7324 0.6449; 0.0228 0.5100 0.5921; 0.5075 0.2460 0.5269; 0.0273 0.0142 0.4672; 0.5499 0.7352 0.4073; 0.0359 0.4942 0.3574; 0.4537 0.2343 0.2998", "Zr": "0.9734 0.4771 0.6993; 0.4600 0.2382 0.6530; 0.9508 0.0003 0.5824; 0.4609 0.7643 0.5288; 0.9792 0.4933 0.4776; 0.5193 0.2365 0.4116; 0.9591 0.9809 0.3396; 0.4738 0.7377 0.2981"}}, "notes_on_the_results": {"doubts": ["By formal charges, the crystal's polarisation and any moved ions leave over 11 μC/cm² on each face. So its energy and stress include those of the field and the changed polarisation throughout it, and aren't its faces' own.", "It may be partway to the tetragonal (P4₂/nmc) phase, whose crystal, turned and evenly strained, fits its middle better than its own does: the atoms are a root-mean-square 0.31 Å off, against 0.33.", "The bare film that its change counts from lies on another cut of the crystal, so that change includes rearranging the film from one cut to the other.", "The bare film that its change counts from is only metastable, 0.35 J/m² over one that has left the phase, in r²SCAN+rVV10."]}, "run_times": ["a crystal's r²SCAN+rVV10 relaxation in VASP, with steps from PET-MAD, 5 runs (12 to 24 atoms): 246 to 776 s each on 16 vCPUs (AMD EPYC, Intel Xeon).", "a search of the faces with the learned potential PET-MAD, 6 runs (48 to 54 atoms): 553 to 866 s each on 16 vCPUs (AMD EPYC, Intel Xeon).", "a film's r²SCAN+rVV10 relaxation in VASP, with steps from PET-MAD, 17 runs (48 to 54 atoms): 400 to 2,193 s each on 16 vCPUs (AMD EPYC, Intel Xeon).", "relaxations with the learned potential PET-MAD, 5 runs (48 to 54 atoms): 36 to 83 s each on 8 vCPUs (AMD EPYC, Intel Xeon).", "a film's single points in VASP, in r²SCAN+rVV10, r²SCAN, PBEsol and the LDA, with Bader's charges by critic2, 2 runs (48 to 54 atoms): 586 to 595 s each on 16 vCPUs (Intel Xeon).", "a film's one-shot HSE06 single point in VASP, after one in r²SCAN+rVV10, 2 runs (48 to 54 atoms): 716 to 780 s each on 16 vCPUs (AMD EPYC, Intel Xeon).", "a film's HSE06 single point in VASP, after one in r²SCAN+rVV10, 2 runs (48 to 54 atoms): 4,388 to 4,811 s each on 32 vCPUs (AMD EPYC, Intel Xeon).", "a crystal's single points in VASP, in r²SCAN+rVV10, r²SCAN, PBEsol and the LDA, with Bader's charges by critic2 (12 atoms): 135 s on 8 vCPUs (AMD EPYC).", "a crystal's one-shot HSE06 single point in VASP, after one in r²SCAN+rVV10, 3 runs (12 atoms): 174 to 210 s each on 8 vCPUs (AMD EPYC).", "a crystal's HSE06 single point in VASP, after one in r²SCAN+rVV10, 3 runs (12 atoms): 929 to 1,441 s each on 32 vCPUs (AMD EPYC).", "a crystal's single points in VASP, in r²SCAN+rVV10, r²SCAN, PBEsol and the LDA, with Bader's charges by critic2, 2 runs (12 atoms): 169 to 322 s each on 16 vCPUs (AMD EPYC).", "a molecule's r²SCAN+rVV10 relaxation in VASP, and its single points in the other functionals, 2 runs (3 to 4 atoms): 344 to 457 s each on 16 vCPUs (AMD EPYC, Intel Xeon)."]}